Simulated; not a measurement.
{"formula": "Mg3B7O13Cl", "space_group": "F-43c", "property": "refractive index and optical absorption", "method": {"name": "r²SCAN by independent particles, moved to HSE06's gap, without excitons, local fields, phonons or spin–orbit coupling", "program": "dft", "known_error": "In our tests on 54 crystals with direct gaps over 1.2 eV, it missed the refractive index measured below the gap by 3% on average, while Abbe numbers were about a quarter too high, and absorption near the edge was often only half the measured."}, "notes": ["The onsets share the error of HSE06's gap. In our tests on 19 crystals other than halides to which it gave over 6 eV, HSE06 missed the measured gap, mostly an edge of absorption, by 0.65 eV on average, and was usually too narrow.", "The remaining notes are on the crystal's structure and ground state.", "A real form can lie above another if it is made at high pressure or temperature. DFT can also misrank two forms, as r²SCAN puts rutile above anatase, and hcp Co above bcc.", "The gap in r²SCAN is typically 20 to 30% too narrow, by our tests."], "structure": {"cell": {"a": 12.051}, "sites": [["Mg", "24c", 0, 0.25, 0.25], ["B", "24d", 0.25, 0, 0], ["B", "32e", 0.0804, 0.0804, 0.0804], ["O", "8a", 0, 0, 0], ["O", "96h", 0.0199, 0.098, 0.1808], ["Cl", "8b", 0.25, 0.25, 0.25]], "relaxed_in": "r²SCAN", "starting_structure": "a measured one from the Crystallography Open Database"}, "values": {"refractive_index_at_long_wavelengths": 1.65, "electronic_permittivity": 2.73, "refractive_index_at_589_nm": 1.66, "abbe_number": 88, "onset_of_direct_absorption_at_1_per_μm_eV": 8.3, "onset_above_band_gap_eV": 0.33, "onset_of_direct_absorption_at_10_per_μm_eV": 8.6, "direct_absorption_at_589_nm_per_μm": 0, "efficiency_of_an_ideal_solar_cell_0.5_μm_thick_by_direct_absorption_percent": 0.0}, "measured": ["Measured: refractive index 1.6714 (β-boracite, cubic, at 589 nm, high-temperature phase, above 265 C).", "Measured: refractive index 1.6714 (β-boracite, cubic, at 589 nm, high-temperature phase, stable above 265 C)."], "ground_state": {"method": "r²SCAN", "program": "dft", "energy_above_hull_meV_per_atom": 8, "magnetic_order": "none"}, "notes_on_the_results": {"notes": ["Every transition is moved up by 1.07 eV, which makes the least direct gap 7.99 eV, as in HSE06. That is also its band gap, to within 0.02 eV.", "The transition across r²SCAN's least direct gap, at Γ, is forbidden or nearly so: its Kane energy 2|p|²/m is under 0.01 eV. The first transition at that point whose mean Kane energy is 1 eV or more lies 0.35 eV higher.", "Direct absorption that is under 1 per μm, but can still matter in a thick piece, begins at the least direct gap of 7.99 eV.", "Up to 15 eV, the mean ε₂, smoothed, has peaks of 1.3 at 9.3 eV, 4.4 at 12.5 eV and 2.9 at 14.5 eV.", "The remaining notes are on the crystal's structure and ground state.", "The crystal lies 8 meV per atom above another structure of this formula, one from the Materials Project in space group Pca2_1."]}, "run_times": {"this_property": ["HSE06 single point with band energies (48 atoms, 16 k-points, bands at 3 k-points): 96 s on 16 vCPUs (AMD EPYC).", "r²SCAN single point with independent-particle optics, 2 runs (48 atoms, 4×4×4 k-mesh): 54 s (1 k-point for the optics, 87 empty bands) and 10 min (124 empty bands) on 4 vCPUs (AMD EPYC).", "Together these used 69 vCPU-minutes."]}}